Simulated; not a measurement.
{"formula": "TaPd5Zn", "space_group": "P4/mmm", "property": "orbital make-up of the electronic states", "method": {"name": "r²SCAN, with Löwdin's projections of the states", "program": "our DFT code", "known_error": "In our tests on 61 crystals, our DFT code and VASP agreed within 0.05 eV on a centre and 1 point on a share nine times in ten, but another choice of orbitals often changes a share by 10 to 60% of itself, and typically moves a centre by 0.1 eV, or by 0.3 for an early metal's d and 0.7 for a metal's p."}, "notes": ["Our DFT code projects the states on free atoms' orbitals, made orthogonal by Löwdin's method, and our own script averages over energy, so counts and shares are approximate.", "A shell's centre is the mean energy of the middle 80% of its filled states, over all its element's atoms, and its marks are the means around their 10% and 90% points. Its count includes its share of the bonds, so a formally empty shell has one too.", "In our tests against measurement (in arXiv:1505.05245 and arXiv:2007.11150), r²SCAN put the d states of Zn and Cd 1.6 to 3.2 eV too high.", "Energies are from the Fermi level, and states are counted down to −12 eV, or −17 for Ta 5d and Zn 3d. A shell may have gaps between its marks, so its centre is a mean and needn't be a level. Weight in a distant band can pull a mark far out, and the centre too.", "Densities of states are of both spins, and are converged to about 5%, except beside narrow peaks and in dips. Those at the Fermi level are averaged over about 0.1 eV, so beside a steep edge they take in its tail.", "These states are calculated without spin–orbit coupling, which would split Ta 5d."], "caution": "Some of these results are doubtful; see the notes after them.", "values": {"filled_shells": {"Ta 5d": {"electrons_per_atom": 3.7, "centre_eV": -3.26, "lower_mark_eV": -5.2, "upper_mark_eV": -0.6}, "Pd 4d": {"electrons_per_atom": 9.3, "centre_eV": -3.08, "lower_mark_eV": -5.1, "upper_mark_eV": -1.2}, "Zn 3d": {"electrons_per_atom": 10.0, "centre_eV": -6.91, "lower_mark_eV": -7.0, "upper_mark_eV": -5.9}}, "states_at_the_fermi_level_per_eV_per_atom": 0.19, "mean_states_per_eV_per_atom_in_ranges_from_the_fermi_level": {"−1.5 to 0 eV": 0.79, "−0.3 to 0 eV": 0.22, "0 to 0.3 eV": 0.16, "0 to 1.5 eV": 0.31}, "shares_at_the_fermi_level_percent": {"Ta 5d": 29, "Pd 4d": 27, "the rest": 43}, "states_at_the_fermi_level_per_eV_per_atom_of_its_element": {"Ta 5d": 0.38, "Pd 4d": 0.071, "Zn 3d": 0.005}}, "structure": {"cell": {"a": 3.979, "c": 6.897}, "sites": [["Ta", "1a", 0, 0, 0], ["Pd", "1c", 0.5, 0.5, 0], ["Pd", "4i", 0, 0.5, 0.2722], ["Zn", "1d", 0.5, 0.5, 0.5]], "relaxed_in": "r²SCAN", "starting_structure": "a calculated one from the Alexandria database"}, "ground_state": {"method": "r²SCAN", "program": "our DFT code", "energy_above_hull_meV_per_atom": 45, "magnetic_order": "none"}, "notes_on_the_results": {"notes": ["Within 1.5 eV of the Fermi level the density of states, per eV and atom and averaged over about 0.1 eV, is highest (1.40) at −0.80 eV. Within 1.5 eV of the Fermi level it is lowest (0.087) at +0.60 eV.", "The rest of the states lies in shells that aren't named, such as most elements' outer s, or in no orbital, as between the atoms. At the Fermi level it is so large that the named shells are a poor description. Most metals' empty p shells aren't projected on, so their neighbours' counts and shares take in part of that weight."]}, "run_times": {"this_property": ["Our DFT code, r²SCAN single point with density of states (7 atoms, 405 k-points, 2,890-point k-mesh for the density of states): 38 s on 4 vCPUs (AMD EPYC)."]}}